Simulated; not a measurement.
{"formula": "In5Ga5Sn", "space_group": "P-6m2", "property": "plasma frequency and Fermi velocity", "method": {"name": "r²SCAN", "program": "The DFT code and BoltzTraP2 26.3.1", "known_error": "In our tests on 28 metals, its plasma frequencies missed the measured ones by 13% in the median and were mostly too high, most of all in the magnets Fe and FeSn, at 1.7 and 2.6 times the measured."}, "notes": ["BoltzTraP2 interpolated the bands from 1080 irreducible k-points. The sums over the Fermi surface are at 300 K, without spin–orbit coupling. The plasma frequency is Drude's, unscreened. All electrons are taken to have one mean free path λ, which isn't calculated. Correlations that make electrons heavier are left out.", "The remaining notes are on the crystal's structure and ground state.", "r²SCAN puts grey tin, the reference for Sn, about 0.1 eV per atom too far below white tin, the metal (against the real difference in Mehl et al., arXiv:2010.07168). So a metal's formation energy can be about 0.1 eV too high for each Sn atom, as our fit to measured intermetallics also finds, with a wide scatter. That changes its energy above the hull only where elemental Sn is a competing phase."], "structure": {"cell": {"a": 5.495, "c": 9.784}, "sites": [["In", "1a", 0, 0, 0], ["In", "2h", "1/3", "2/3", 0.3228], ["In", "2i", "2/3", "1/3", 0.1712], ["Ga", "2g", 0, 0, 0.2833], ["Ga", "3k", 0.8266, 0.1734, 0.5], ["Sn", "1c", "1/3", "2/3", 0]], "relaxed_in": "r²SCAN", "starting_structure": "a calculated one from the Alexandria database"}, "values": {"plasma_frequency_eV": 6.68, "rms_fermi_velocity_1e5_m_per_s": 9.55, "resistivity_times_mean_free_path_1e-16_ohm_m2": 11.4, "lowest_plasma_frequency_eV": 6.47, "highest_plasma_frequency_eV": 6.78, "resistivity_times_mean_free_path_along_best_axis_1e-16_ohm_m2": 11.3, "resistivity_times_mean_free_path_along_worst_axis_1e-16_ohm_m2": 11.6}, "ground_state": {"method": "r²SCAN", "program": "dft", "energy_above_hull_meV_per_atom": 103, "magnetic_order": "none"}, "notes_on_the_results": {"notes": ["The plasma frequency is 6.78 eV in the ab plane and 6.47 along c, with a root mean square of 6.68. On their own k-mesh, these sums have 0.44 states per eV and atom at the Fermi level.", "The resistivity times λ is 11.3 × 10⁻¹⁶ Ω m² in the ab plane and 11.6 along c, with a harmonic mean of 11.4."]}, "run_times": {"this_property": ["r²SCAN single point with band energies (11 atoms, 196 k-points, bands at 36 k-points): 13 s on 4 vCPUs (AMD EPYC).", "r²SCAN single point with band energies, 8 runs (11 atoms, 196 k-points): from 9 s (bands at 76 k-points) to 62 s (bands at 1,080 k-points) on 16 vCPUs (AMD EPYC), summing to 4.4 min.", "BoltzTraP2, band interpolation and Boltzmann transport, 5 runs (11 atoms, 9 bands): from 14 s (36 irreducible k-points) to 30 s (1,080 irreducible k-points) on 4 vCPUs (Intel Xeon), summing to 96 s.", "Together these used 78 vCPU-minutes."]}}